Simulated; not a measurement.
{"formula": "Ni2MnSbO6", "space_group": "P1", "property": "magnetic ground state among collinear orders", "method": {"name": "r²SCAN+U (U = 2.4 eV on Ni and 1.7 eV on Mn)", "program": "dft", "known_error": "On oxides and halides with a U in our tests, it told rightly whether a magnet has a net moment or is an antiferromagnet in 158 of 184, missed measured ordered moments by 0.3 μB on average, and gave an order to 10 of 11 that really have none. Its competing phases and elements may have used one too. Put on one zero, their energies agreed within 0.13 meV per atom in nine of ten, but about one magnetic run in fifty ended in another state."}, "notes": ["The moments are spins alone, and a site's is that within a sphere whose radius is about 0.4 of its atom's shortest bond.", "A label such as Ni1 counts that element's sites, in the structure's order.", "The values with spin–orbit coupling rest on a further run, with no atom moved and the spins started along c. All the others leave it out.", "In our tests on oxides, the gap in r²SCAN with a U missed measured ones by 0.5 eV on average, and was about as often too wide as too narrow."], "caution": "Some of these results are doubtful; see the notes after them.", "values": {"magnetic_order": "ferrimagnetic", "kind_of_order_is_decided_in_this_method": true, "net_moment_μB_per_formula_unit": 4.0, "magnetisation_T": 0.44, "site_moments_μB": {"Ni1": 1.68, "Ni2": -1.67, "Mn": 3.37, "O6": 0.05}, "with_spin_orbit": {"sizes_of_spin_moments_μB": {"Ni": 1.67, "Mn": 3.37}, "net_spin_moment_μB_per_formula_unit": 4.0}, "without_it_on_the_same_k_points": {"sizes_of_spin_moments_μB": {"Ni": 1.67, "Mn": 3.37}, "net_spin_moment_μB_per_formula_unit": 4.0}, "list_of_orders": [{"order": "the ground state's order (spins opposed in all of the Mn–Ni2 pairs at 2.81 Å, none of the Mn–Ni1 pairs at 2.99 Å, none at 3.06 Å, all of the Mn–Ni2 pairs at 3.43 Å, all of the Ni1–Ni2 pairs at 3.73 Å and all at 3.93 Å)", "energy_meV_per_magnetic_atom": -16.1}, {"order": "spins opposed in none of the Mn–Ni2 pairs at 2.81 Å, none of the Mn–Ni1 pairs at 2.99 Å, none at 3.06 Å, all of the Mn–Ni2 pairs at 3.43 Å, all of the Ni1–Ni2 pairs at 3.73 Å and all at 3.93 Å", "energy_meV_per_magnetic_atom": -10.8}, {"order": "spins opposed in all of the Mn–Ni2 pairs at 2.81 Å, all of the Mn–Ni1 pairs at 2.99 Å, none at 3.06 Å, all of the Mn–Ni2 pairs at 3.43 Å, all of the Ni1–Ni2 pairs at 3.73 Å and all at 3.93 Å", "energy_meV_per_magnetic_atom": -10.6}, {"order": "Mn opposed to Ni (spins opposed in all of the Mn–Ni2 pairs at 2.81 Å, all of the Mn–Ni1 pairs at 2.99 Å, all at 3.06 Å, all of the Mn–Ni2 pairs at 3.43 Å, none of the Ni1–Ni2 pairs at 3.73 Å and none at 3.93 Å)", "energy_meV_per_magnetic_atom": -5.3}, {"order": "parallel spins", "energy_meV_per_magnetic_atom": 0}]}, "structure": {"cell": {"a": 5.043, "b": 5.126, "c": 5.401, "alpha": 62.68, "beta": 89.71, "gamma": 61.68}, "sites": [["Ni", "1a", 0, 0, 0], ["Ni", "1a", 0.4916, 0.0123, 0.4902], ["Mn", "1a", 0.2902, 0.4225, 0.884], ["Sb", "1a", 0.7953, 0.4123, 0.3935], ["O", "1a", 0.0828, 0.2347, 0.1799], ["O", "1a", 0.1891, 0.2351, 0.6849], ["O", "1a", 0.4075, 0.5149, 0.177], ["O", "1a", 0.5758, 0.5197, 0.6834], ["O", "1a", 0.7077, 0.8798, 0.2036], ["O", "1a", 0.8881, 0.9364, 0.6721]], "relaxed_in": "r²SCAN+U (U = 2.4 eV on Ni and 1.7 eV on Mn)", "starting_structure": "a calculated one from the Alexandria database"}, "ground_state": {"method": "r²SCAN+U", "program": "dft", "energy_above_hull_meV_per_atom": 34}, "notes_on_the_results": {"notes": ["By their coarse meshes of k-points, the list's energies can be several meV off.", "Spins are opposed in all of the Mn–Ni2 pairs at 2.80 Å and in none of the Mn–Ni1 pairs at 2.98 Å.", "This is the lowest state found from 32 collinear starts. The list's distances and energies, per Ni or Mn atom, are from rougher runs with fewer k-points, on the structure relaxed from parallel spins. With the two compared states relaxed and with the full k-points, this state lies 16.9 meV per Ni or Mn atom below parallel spins. The list leaves out further states, from −10.6 up.", "The electrons with a U may settle in several states, and this is the lowest that a search found in this cell."]}}